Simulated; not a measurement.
{"formula": "CuZn2AlS4", "space_group": "I-42m", "property": "point defect", "of": {"defect": "Al vacancy"}, "method": {"name": "r²SCAN supercell at one k-point, searched from several starting structures in PBEsol, corrected for its size, and set against HSE06's band edges", "program": "VASP 6.6.1, with our DFT code for the band edges and the permittivity, and pydefect 0.10.1 for the correction", "known_error": "This sort of defect wasn't checked systematically, but donors' levels deeper than 0.1 eV were 0.4 eV from measured ones on average, and anion vacancies' 0.6 eV; formation energies were 0.5 eV off for Schottky and Frenkel pairs, nearly all in halides, and a like calculation of neutral oxygen vacancies was 0.8 eV off."}, "notes": ["At a charge of −1 or above, the vacancy's holes can bond the anions around it in many ways. So further starting structures brought those anions together, or moved one towards the empty site. The most promising new structures, if any, were also relaxed in r²SCAN, and count where it finds them clearly lower. A still lower one isn't ruled out.", "The remaining notes are on the crystal's structure and ground state.", "r²SCAN puts Cu's and Ag's filled d levels too high, so such a compound's gap is typically 0.6 to 1.1 eV too narrow, and can close."], "caution": "Some of these results are doubtful; see the notes after them.", "structure": {"cell": {"a": 5.343, "c": 10.63}, "sites": [["Cu", "2a", 0, 0, 0], ["Zn", "4d", 0, 0.5, 0.25], ["Al", "2b", 0, 0, 0.5], ["S", "8i", 0.2463, 0.2463, 0.3786]], "relaxed_in": "r²SCAN", "starting_structure": "a calculated one, made by putting other elements into a structure from the Materials Project or the Crystallography Open Database and relaxing it with the learned potential PET-OMat"}, "values": {"host_band_gap_eV": 3.08, "stable_charges": null, "transition_levels": [{"charges": "+2/+1", "above_valence_band_eV": null, "below_conduction_band_eV": null}, {"charges": "+1/0", "above_valence_band_eV": null, "below_conduction_band_eV": null}, {"charges": "0/-1", "above_valence_band_eV": null, "below_conduction_band_eV": null}, {"charges": "-1/-2", "above_valence_band_eV": null, "below_conduction_band_eV": null}, {"charges": "-2/-3", "above_valence_band_eV": null, "below_conduction_band_eV": null}], "formation_energy_with_fermi_level_at_valence_band_top_eV": {"+2": 2.16, "+1": null, "0": null, "-1": null, "-2": null, "-3": null}, "formation_energy_with_fermi_level_in_mid_gap_eV": null, "growth_for_these_energies": {"favours_the_defect": "most", "chemical_potentials_from_elements_at_0_K_eV": {"Al": -3.27}, "in_equilibrium_with": ["elemental S", "solid CuAlS₂ from the Materials Project", "solid Cu₃AlS₄ from our own calculations"]}, "opposite_growth": {"chemical_potentials_from_elements_at_0_K_eV": {"Al": -1.27}, "in_equilibrium_with": ["elemental Cu", "solid ZnS from the Materials Project", "solid CuAlS₂ from the Materials Project", "solid ZnAl₂S₄ from the Materials Project"], "adds_to_formation_energy_eV": 1.99}, "unpaired_electrons": {"+2": 1, "+1": 0, "0": null, "-1": null, "-2": null, "-3": null}}, "ground_state": {"method": "r²SCAN", "program": "our DFT code", "energy_above_hull_meV_per_atom": 1, "magnetic_order": "none"}, "notes_on_the_results": {"notes": ["Charges from +3 to −3 were calculated, in a supercell of 48 atoms whose images lie 10.0 Å apart. There, at one mean-value k-point, away from Γ, VASP relaxed 39 defect structures with PBEsol, and then, with r²SCAN, the best at each charge that the defect held. A relaxation stops, often at its first step in the second functional, once it is predicted to gain under 4 meV more in the first or 8 meV in the second, and that gain is counted. One that runs out of steps may have up to 50 meV left. The size correction (after Kumagai and Oba) uses a static permittivity of 8.3.", "Aligned by the mean electrostatic potential, HSE06's valence-band top lies 0.75 eV below r²SCAN's, and its conduction-band bottom 0.12 eV above r²SCAN's, whose gap is 2.21 eV with the supercell's settings. Unless it is said below, a deep level stays put while those edges move, so its depth changes by that edge's shift.", "At a charge of −3, its 4 nearest S (at first 2.26 Å away) move about 0.05 Å inwards. At a charge of −2, with one unpaired electron and 65% of the atoms' spin on three Cu and two S, its 4 nearest S (at first 2.26 Å away) move by under 0.05 Å on average. At a charge of −1, with two unpaired electrons and 78% of the atoms' spin on four Cu and four S, its 4 nearest S (at first 2.26 Å away) move by under 0.05 Å on average. At a charge of 0, with one unpaired electron and 77% of the atoms' spin on two Cu and two S, its 4 nearest S (at first 2.26 Å away) move by up to 0.5 Å inwards, and two S have formed a bond of 2.12 Å. At a charge of +2, with one unpaired electron and 79% of the atoms' spin on two S and one Cu, one S atom nearby moves 2.2 Å, into the empty site, and then has 2 S at 2.11 Å.", "At a charge of +1 it or the atoms near it can rearrange, but the best such structure that was found seems to miss being stable by 0.29 eV (which isn't settled) where it comes nearest: one S atom nearby moves 2.0 Å, into the empty site, and then has 2 S at 2.12 Å.", "This method gives each carrier all of its band edge's move from r²SCAN to HSE06, or none of it, though a carrier may really take a part. Carriers that several atoms near the defect share are given none, which may leave the calculated state too low at a charge of +3, +2, 0, −1 and −2. So the energy at a charge of +3, 0, −1 or −2 turns on that, and isn't settled. That leaves the list of stable charges, the formation energy in mid-gap and the levels (+2/0), (0/−1), (−1/−2) and (−2/−3) unsettled.", "The closed shell at a charge of +1 came out unstable beside a stable open one, from whose structure it wasn't started. So a lower form or spin of it may have been missed, and its energy and levels aren't settled. That charge may be the lowest in mid-gap, so the energy there isn't settled. With the Fermi level at the conduction-band bottom, Zn on Al's site and a distant vacancy of Zn together seem to cost less, so there this vacancy may turn into such a pair.", "With the Fermi level near enough to the conduction-band bottom its energy is below zero, so it would form until it had pushed the Fermi level back.", "The size correction reaches 2.9 eV, so the energy at a charge of −2 and −3 is less sure. Each charge's spin was chosen at a k-point that splits degenerate levels, and in PBEsol unless another came close there, so a higher one may be the true one. Only the nearest neighbours are listed, so longer bonds may be left out. HSE06 often makes so wide a gap too narrow, by a few tenths of an eV or, in the widest, by over 2 eV, so levels may lie further from one edge or both than is given, and one just inside the true gap may be missed. The edges' error also passes into the formation energies of charged states, and of those with a shallow or localised carrier.", "Separate calculations, on this crystal or similar ones, suggest that, at a charge of 0, −1, −2 or −3, the vacancy may have a lower structure than this search found, in which an atom of another element has left its own site for the empty one. So the values that this is estimated to change most aren't given, and others may be off by some tenths of an eV. The other values and notes are for the structures that were found, which may persist behind a barrier that wasn't calculated."]}, "run_times": {"this_property": ["Our DFT code, r²SCAN single point (8 atoms, 75 k-points): 4 s on 4 vCPUs (AMD EPYC).", "Our DFT code, HSE06 single point (8 atoms, 75 k-points): 24 s on 16 vCPUs (AMD EPYC).", "Our DFT code, r²SCAN single point with band energies (8 atoms, 147 k-points, bands at 4 k-points): 7 s on 4 vCPUs (AMD EPYC).", "Our DFT code, r²SCAN DFPT Γ-point phonons, permittivity and Born charges with their ground state (8 atoms, 5×5×5 k-mesh, further k-points of its own for the field's response): 45 s on 4 vCPUs (AMD EPYC 9R45).", "pydefect, finite-size charge corrections, 52 runs: 2 to 4 s each on 4 vCPUs, summing to 1.9 min.", "Its runs, timed or not, include those on the perfect crystal, and any on an element, but not those behind its hull of competing phases."]}}